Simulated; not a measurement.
{"formula": "Cs2Te3", "space_group": "Cmc2_1", "property": "point defect", "of": {"defect": "N on Te's site", "site": ["Te", "4a", 0, 0.2808, 0.6539]}, "method": {"name": "HSE06 supercell at one k-point, with the atoms held where r²SCAN+rVV10 left them after a search in PBEsol, and corrected for its size", "program": "VASP 6.6.1, with our DFT code for the band gap and the permittivities, and pydefect 0.10.1 for the correction"}, "notes": ["Charges from +3 to −1 were calculated, in a supercell of 50 atoms whose images lie 12.1 Å apart. There, at one mean-value k-point, away from Γ, VASP relaxed 18 defect structures with PBEsol, and then, with r²SCAN+rVV10, the best at each charge that the defect held. A relaxation stops, often at its first step in the second functional, once it is predicted to gain under 4 meV more in the first or 8 meV in the second, and that gain is counted. One that runs out of steps may have up to 50 meV left. The size correction (after Kumagai and Oba) uses a static permittivity of 6.0 to 14.5 by axis. Of two sites it is on the one that is lowest at a charge of −1, by 0.31 eV in PBEsol. Its other charges were started only there, and on another site its levels may differ.", "Only the nearest neighbours are listed, so longer bonds may be left out.", "The remaining notes are on the crystal's structure and ground state.", "Without spin–orbit coupling, a narrow gap in r²SCAN+rVV10 of a compound of Sb, Te, Hg or Tl can be too wide as well as too narrow."], "caution": "Some of these results are doubtful; see the notes after them.", "values": {"host_band_gap_eV": 1.16, "stable_charges": null, "transition_levels": [{"charges": "+2/0", "above_valence_band_eV": null, "below_conduction_band_eV": null}]}, "structure": {"cell": {"a": 8.581, "b": 12.132, "c": 8.567}, "sites": [["Cs", "4a", 0, 0.0802, 0], ["Cs", "4a", 0, 0.4095, 0.2168], ["Te", "4a", 0, 0.2808, 0.6539], ["Te", "8b", 0.2495, 0.3326, 0.8516]], "relaxed_in": "r²SCAN+rVV10", "starting_structure": "a calculated one from the Materials Project"}, "ground_state": {"method": "r²SCAN+rVV10", "program": "our DFT code", "energy_above_hull_meV_per_atom": 0, "magnetic_order": "none"}, "notes_on_the_results": {"notes": ["VASP then ran HSE06 on five of the defect's structures and on the perfect cell, with the atoms held. Those are the states that were stable in r²SCAN or might become so, and the hybrid hasn't tested any other charge. The valence-band top is the perfect cell's highest level, moved by r²SCAN's step from its k-point to the true top, and the gap of 1.2 eV is HSE06's by our DFT code. These values leave out spin–orbit coupling, which narrows the ground state's gap by 0.05 eV.", "At a charge of +1 it was run only without spin, between two states that have spin. So a lower state there may have been missed, and the level that skips it isn't settled.", "As the Fermi level rises through the gap, the defect's charge seems to go from +2 to 0. (+2/0) isn't settled, and came out 0.29 eV above the valence-band top and 0.87 eV below the conduction-band bottom. It takes more than one electron at once (negative U), and there the charge +1 lies 0.14 eV higher. No negative state was found to be stable in the gap (though the crossing (0/−1) lies only 0.37 eV inside the conduction band).", "Counting from the valence-band top, the study from r²SCAN+rVV10's energies, in the same gap, has (+3/+2) at 0.05 eV; (+2/+1) at 0.15 eV; (+1/0) at 0.22 eV.", "At a charge of 0, with one unpaired electron and 73% of the atoms' spin on one N, it has 2 Te at 2.05 Å, where Te had 2 Te at 2.80 Å, and lies 1.4 Å off the site. At a charge of +2, with one unpaired electron and 57% of the atoms' spin on one N, it has 3 Te at 2.08 to 2.29 Å, where Te had 2 Te at 2.80 Å, and lies 1.2 Å off the site, and one Te atom has moved 2.3 Å towards the defect's site.", "That near the valence-band top, and at so high a charge, (+2/0) may not lie in the gap at all, given the error of the correction for the cell's size."], "on_the_method": {"known_error": "Only two deep acceptors' levels were checked, which were 0.06 and 0.13 eV deeper than measured."}}, "run_times": {"this_property": ["Our DFT code, r²SCAN single point, 2 runs (10 atoms): 14 s (3×3×3 k-mesh) and 29 s (90 k-points) on 4 vCPUs (AMD EPYC).", "Our DFT code, r²SCAN single point with band energies (10 atoms, 60 k-points, bands at 78 k-points): 23 s on 16 vCPUs (AMD EPYC).", "Our DFT code, r²SCAN single point with band energies (10 atoms, 60 k-points, bands at 17 k-points): 37 s on 4 vCPUs (AMD EPYC).", "Our DFT code, HSE06 single point with band energies (10 atoms, 48 k-points, bands at 3 k-points): 2.4 min on 32 vCPUs (Intel Xeon).", "Our DFT code, r²SCAN single point with band energies (10 atoms, 48 k-points, bands at 4 k-points): 20 s on 4 vCPUs (AMD EPYC).", "Our DFT code, r²SCAN DFPT Γ-point phonons, permittivity and Born charges with their ground state (10 atoms, 60 k-points, 240-point k-mesh for the density and further k-points of its own for the field's response): 5.3 min on 16 vCPUs (Intel Xeon).", "pydefect, finite-size charge corrections, 23 runs: 2 to 3 s each on 4 vCPUs, summing to 49 s.", "Its runs, timed or not, include those on the perfect crystal, and the semilocal search for the defect's structures."]}}